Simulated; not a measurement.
{"formula": "CaBi2SnO6", "space_group": "R3", "property": "effective masses", "method": {"name": "r²SCAN without spin–orbit coupling or phonons, as the bare bands' conductivity masses, averaged over each edge's carriers at 300 K", "program": "The DFT code and BoltzTraP2 26.3.1"}, "notes": ["A carrier's mass is the harmonic mean over directions.", "The distance to the next band is the least at one k-point, among the states within 0.1 eV of the edge.", "Spin–orbit coupling on its heavy atoms can change the masses markedly.", "Coordinates of k are in the reciprocal axes of the conventional cell.", "The remaining notes are on the crystal's structure and ground state.", "With spin–orbit coupling a gap in r²SCAN is usually too narrow, so it needn't be nearer the real one than the gap without."], "caution": "Some of these results are doubtful; see the notes after them.", "structure": {"cell": {"a": 5.89, "c": 14.804}, "sites": [["Ca", "3a", 0, 0, 0], ["Bi", "3a", 0, 0, 0.2175], ["Bi", "3a", 0, 0, 0.717], ["Sn", "3a", 0, 0, 0.5082], ["O", "9b", 0.0111, 0.4187, 0.7793], ["O", "9b", 0.033, 0.7551, 0.6069]], "relaxed_in": "r²SCAN", "starting_structure": "a calculated one from the Alexandria database"}, "values": {"electron_mass_mₑ": 0.97, "electron_masses_by_direction_mₑ": {"in the ab plane": 1.2, "along c": 0.71}, "electron_density_of_states_mass_mₑ": 2.2, "effective_density_of_conduction_states_at_300_K_per_cm3": 8.1e+19, "conduction_bottom_at": "zone-boundary point k = (0, 0.5, 1)", "distance_to_the_next_conduction_band_eV": 0.72, "hole_mass_mₑ": 11, "hole_masses_by_direction_mₑ": {"in the ab plane": 12, "along c": 11}, "hole_density_of_states_mass_mₑ": 18, "effective_density_of_valence_states_at_300_K_per_cm3": 1.9e+21, "valence_top_at": "near k = (0.19, 0, 1.33)", "distance_to_the_next_valence_band_eV": 0.18}, "ground_state": {"method": "r²SCAN", "program": "dft", "energy_above_hull_meV_per_atom": 39, "magnetic_order": "none"}, "notes_on_the_results": {"notes": ["The remaining notes are on the crystal's structure and ground state.", "Without spin–orbit coupling, a wide gap in r²SCAN of an oxide of Bi is typically within about 10% of the measured edge of absorption."], "on_the_method": {"known_error": "We have no test on bands as narrow as its holes', whose masses depend strongly on the functional, and whose real carriers often hop as small polarons."}}, "run_times": {"this_property": ["r²SCAN single point with band energies, 2 runs (10 atoms, 4×4×4 k-mesh): 8 s (bands at 1 k-point) and 13 s (bands at 60 k-points) on 4 vCPUs (AMD EPYC).", "r²SCAN single point with band energies, 4 runs (10 atoms, 4×4×4 k-mesh): from 16 s to 23 s (both of those: bands at 320 k-points) on 16 vCPUs (AMD EPYC), summing to 75 s.", "BoltzTraP2, band interpolation and Boltzmann transport (10 atoms, 3 bands, 573 irreducible k-points): 5 s on 4 vCPUs (AMD EPYC).", "Together these used 22 vCPU-minutes."]}}